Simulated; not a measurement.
{"formula": "MoSe2", "space_group": "P6_3/mmc", "property": "point defect", "of": {"defect": "interstitial Mo"}, "method": {"name": "r²SCAN+rVV10 supercell at one k-point, searched from several starting structures in PBEsol, corrected for its size, and set against HSE06's band edges, with the energies of the states that are stable or nearly so from a larger supercell of 114 atoms", "program": "VASP 6.6.1, with our DFT code for the band edges and the permittivity, our DFT code for the search for higher spins, and pydefect 0.10.1 for the correction", "known_error": "This sort of defect wasn't checked systematically, but donors' levels deeper than 0.1 eV were 0.4 eV from measured ones on average, and anion vacancies' 0.6 eV; formation energies were 0.5 eV off for Schottky and Frenkel pairs, nearly all in halides, and a like calculation of neutral oxygen vacancies was 0.8 eV off; those tests had no larger supercell."}, "notes": ["Charges from +5 to −4 were calculated, in a supercell of 54 atoms whose images lie 9.9 Å apart. There, at one mean-value k-point, away from Γ, VASP relaxed 31 defect structures with PBEsol, and then, with r²SCAN+rVV10, the best at each charge that the defect held. A relaxation stops, often at its first step in the second functional, once it is predicted to gain under 4 meV more in the first or 8 meV in the second, and that gain is counted. One that runs out of steps may have up to 50 meV left. The size correction (after Kumagai and Oba) uses a static permittivity of 6.8 to 16.4 by axis.", "Where Mo has a partly filled d or f shell, its levels are less sure, since r²SCAN misplaces such a shell."], "caution": "Some of these results are doubtful; see the notes after them.", "structure": {"cell": {"a": 3.305, "c": 13.092}, "sites": [["Mo", "2c", "1/3", "2/3", 0.25], ["Se", "4f", "1/3", "2/3", 0.6234]], "relaxed_in": "r²SCAN+rVV10", "starting_structure": "a calculated one from the Materials Project"}, "values": {"host_band_gap_eV": 1.39, "stable_charges": null, "transition_levels": [{"charges": "+3/+2", "above_valence_band_eV": null, "below_conduction_band_eV": null}, {"charges": "+2/+1", "above_valence_band_eV": null, "below_conduction_band_eV": null}, {"charges": "+1/0", "above_valence_band_eV": 0.93, "below_conduction_band_eV": 0.46}, {"charges": "0/-2", "above_valence_band_eV": null, "below_conduction_band_eV": null}], "formation_energy_with_fermi_level_at_valence_band_top_eV": {"+3": 2.67, "+2": null, "+1": 3.67, "0": 4.6, "-1": 6.0, "-2": 7.3, "-4": 10.66}, "formation_energy_with_fermi_level_in_mid_gap_eV": null, "growth_for_these_energies": {"favours_the_defect": "most", "chemical_potentials_from_elements_at_0_K_eV": {"Mo": 0.0}, "in_equilibrium_with": ["elemental Mo"]}, "opposite_growth": {"chemical_potentials_from_elements_at_0_K_eV": {"Mo": -2.27}, "in_equilibrium_with": ["elemental Se"], "adds_to_formation_energy_eV": 2.26}, "unpaired_electrons": {"+3": 3, "+2": 2, "+1": 1, "0": null, "-2": null}}, "ground_state": {"method": "r²SCAN+rVV10", "program": "our DFT code", "energy_above_hull_meV_per_atom": 0, "magnetic_order": "none"}, "notes_on_the_results": {"notes": ["Aligned by the mean electrostatic potential, HSE06's valence-band top lies 0.22 eV below r²SCAN+rVV10's, and its conduction-band bottom 0.20 eV above r²SCAN+rVV10's, whose gap is 0.98 eV with the supercell's settings. Unless it is said below, a deep level stays put while those edges move, so its depth changes by that edge's shift.", "With r²SCAN+rVV10, VASP also relaxed the states that are stable or nearly so in a larger supercell, of 114 atoms whose images lie 14.4 Å apart, and corrected them likewise. That changed their energies by +0.33 eV at +3, +0.10 eV at +2, −0.08 eV at +1, −0.05 eV at 0, 0.00 eV at −1, +0.15 eV at −2 and +0.51 eV at −4. The results include those changes, while the structures, the relaxation that follows a capture and the energy of any state that wasn't run there are the first cell's. Counting from the valence-band top, the first cell alone gave (+3/+2) at 0.57 eV; (+2/+1) at 0.84 eV; (+1/0) at 0.90 eV; (0/−2) at 1.25 eV. Not all of that is settled. A still larger cell might move (+3/+2) and (+2/+1) by up to as much again, either way.", "Not every state passed its checks in the larger supercell: at a charge of −3, the spin lay on other atoms there, or was shared otherwise among them. So that cell gives no settled energy at a charge of −3. Any figure for that charge is only rough, and takes its change from the nearest states that passed, as +0.33 eV at −3. That leaves the list of stable charges and the level (0/−2) unsettled.", "At so high a charge as +3 and −4, a cell of twice the volume isn't known to be more accurate than the first, so what rests on its change there is less sure.", "At a charge of +3, with three unpaired electrons and 80% of the atoms' spin on one Mo, it has 6 Se at 2.56 Å. At a charge of +2, with two unpaired electrons and 74% of the atoms' spin on one Mo, it has 6 Se at 2.56 Å. At a charge of +1, with one unpaired electron and 58% of the atoms' spin on one Mo, it has 6 Se at 2.55 Å. At a charge of 0, with four unpaired electrons and 68% of the atoms' spin on one Mo, it has 6 Se at 2.58 Å. At a charge of −2, with two unpaired electrons and 54% of the atoms' spin on one Mo, it has 4 Se at 2.33 to 2.38 Å.", "Where a closed shell's last filled and first empty orbitals lay close in energy and were at least partly localised, our DFT code relaxed it in r²SCAN+rVV10 both without spin and as a triplet, in the first supercell. For the charge of 0, where they lay 0.51 eV apart, the triplet was then relaxed in VASP too, and there it lies 0.19 eV lower than the closed shell, and so takes its place. The same test on that triplet gave a quintet, which was then relaxed in VASP too, and there it lies 0.18 eV lower than the triplet, and so takes its place. The same test on that quintet gave a septet, which lies 0.18 eV higher than the quintet once the spread carriers have moved with the band edges (0.02 eV lower before). So the spin at 0 is unsure in r²SCAN+rVV10. For the charge of −2, where they lay 0.18 eV apart, the triplet was then relaxed in VASP too, and there it lies 0.13 eV lower than the closed shell, and so takes its place. So the spin at −2 is unsure in r²SCAN+rVV10. The same test on that triplet gave a quintet, which puts an electron into the conduction band, and so isn't counted as a state of the defect; its total energy is 0.11 eV higher than the triplet's. With the true, wider gap the defect might hold such a quintet, so the spin at −2 is unsure in r²SCAN+rVV10. For the charge of −4, where they lay 0.32 eV apart, the triplet puts an electron into the conduction band, and so isn't counted as a state of the defect; its total energy is 0.06 eV higher than the closed shell's. With the true, wider gap the defect might hold such a triplet, so the spin at −4 is unsure in r²SCAN+rVV10. The spins' order may differ in the larger supercell, where they weren't compared. No state with opposed spins and no net moment was sought.", "The following capture's numbers are only for information, and aren't settled, since the energy of one of its two charges isn't. At a charge of +2 the defect can capture an electron from the conduction-band bottom, which frees 0.73 eV. The atoms then move, by 1.1 amu^½ Å in mass-weighted distance, and give 0.03 eV to phonons, so the emission peaks at 0.70 eV. They relax too little within the cell for the phonons' energy to be told from noise, but by a classical estimate the band is 0.09 eV wide at half its height at 300 K. As it came, that energy is 23 meV, for a Huang–Rhys factor of 1.2, which is only for information. The two states' parabolas cross 4.4 eV up, which is the classical barrier to capture without light. Any error in HSE06's gap passes into these energies.", "This method gives each carrier all of its band edge's move from r²SCAN to HSE06, or none of it, though a carrier may really take a part. Carriers that several atoms near the defect share, or that spread widely only in the larger supercell, are given none, which may leave the calculated state too low at a charge of +4, +3 and 0. So the energy at a charge of +4 turns on that, and isn't settled. That leaves the same results unsettled.", "A separate search, for the crystal's doping limits, found this defect lower in the first supercell, with a formation energy at the valence-band top of 2.73 eV at a charge of +2. So which charges are stable isn't settled, nor is any level or energy that this undercuts.", "These numbers aren't settled, and are only for information. The charges that came out stable are +3, +2, +1, 0 and −2. Counted from the valence-band top, the runs put the level (+3/+2) at 0.34 eV, the level (+2/+1) at 0.66 eV and the level (0/−2) at 1.35 eV.", "At a charge of −4, where it isn't stable, the last carriers may be the band's own, which only so small a cell holds near the defect. Each charge's spin was chosen in PBEsol, unless a triplet was run as above, and at a k-point that splits degenerate levels, so a higher one may be the true one. Only the nearest neighbours are listed, so longer bonds may be left out.", "At one or more charges, the potentials at the distant atoms, on which the correction for the supercell's size is aligned, disagree among themselves. So that correction is unusually uncertain there, and the values that it's likeliest to spoil aren't given.", "The remaining notes are on the crystal's structure and ground state.", "At its size, the gap in r²SCAN+rVV10 is typically 20 to 40% too narrow, by our tests, and can be under half the real one."]}, "run_times": {"this_property": ["Our DFT code, r²SCAN single point, 2 runs (6 atoms): 9 s (98 k-points) and 13 s (363 k-points) on 4 vCPUs (Intel Xeon).", "Our DFT code, r²SCAN single point with band energies, 3 runs (6 atoms): from 6 s (243 k-points, bands at 4 k-points) to 12 s (98 k-points, bands at 18 k-points) on 4 vCPUs, summing to 26 s.", "Our DFT code, HSE06 single point with band energies (6 atoms, 128 k-points, bands at 3 k-points): 28 s on 16 vCPUs (AMD EPYC).", "Our DFT code, r²SCAN DFPT Γ-point phonons, permittivity and Born charges with their ground state (6 atoms, 300 k-points, 300-point k-mesh for the density and further k-points of its own for the field's response): 25 s on 16 vCPUs (AMD EPYC).", "pydefect, finite-size charge corrections, 48 runs: 2 to 3 s each on 4 vCPUs, summing to 1.9 min.", "Our DFT code, r²SCAN+rVV10 relaxation of a supercell's atoms, to compare its spins, 12 runs (55 atoms, 1 k-point): from 80 s (spin-polarised, 1 step) to 16 min (spin-polarised, 4 steps) on 4 vCPUs (Intel Xeon), summing to 72 min.", "Its runs, timed or not, include those on the perfect crystal, and any on an element, but not those behind its hull of competing phases."]}}